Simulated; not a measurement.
{"formula": "BaSr(SeO4)2", "space_group": "R-3", "property": "electric field gradients and quadrupole couplings", "method": {"name": "r²SCAN", "program": "dft", "known_error": "In our tests on 74 crystals, 83 quadrupole couplings of various elements lay typically 10% from the measured ones, and within 25% four times in five, though small ones can be far off."}, "notes": ["The gradients are for atoms at rest. Vzz is the tensor's principal value of largest size. A coupling is the size of eQVzz/h, for the isotope's tabulated quadrupole moment Q (Stone, IAEA, INDC(NDS)-0833, 2021). A site's number counts its element's sites in the structure's order.", "The remaining notes are on the crystal's structure and ground state.", "The gap in r²SCAN is typically 20 to 30% too narrow, by our tests."], "values": {"sites": {"Ba": {"Vzz_1e21_V_per_m2": -6.28, "asymmetry": 0.0, "isotope": "137Ba", "quadrupole_coupling_size_MHz": 35.8, "highest_NQR_line_MHz": 17.9}, "Sr": {"Vzz_1e21_V_per_m2": -1.21, "asymmetry": 0.0, "isotope": "87Sr", "quadrupole_coupling_size_MHz": 8.91, "highest_NQR_line_MHz": 1.49}, "Se": {"Vzz_1e21_V_per_m2": -0.93, "asymmetry": 0.0}, "O1": {"Vzz_1e21_V_per_m2": 16.7, "asymmetry": 0.0, "Vzz_axis": "along c (towards a neighbouring Se)", "isotope": "17O", "quadrupole_coupling_size_MHz": 10.3, "highest_NQR_line_MHz": 3.1}, "O2": {"Vzz_1e21_V_per_m2": 16.6, "asymmetry": 0.08, "Vzz_axis": "towards a neighbouring Se", "isotope": "17O", "quadrupole_coupling_size_MHz": 10.3, "highest_NQR_line_MHz": 3.08}}}, "structure": {"cell": {"a": 5.334, "c": 23.062}, "sites": [["Ba", "3a", 0, 0, 0], ["Sr", "3b", 0, 0, 0.5], ["Se", "6c", 0, 0, 0.2548], ["O", "6c", 0, 0, 0.3262], ["O", "18f", 0.0219, 0.3967, 0.4346]], "relaxed_in": "r²SCAN", "starting_structure": "a calculated one from the Alexandria database"}, "ground_state": {"method": "r²SCAN", "program": "dft", "energy_above_hull_meV_per_atom": 52, "magnetic_order": "none"}, "notes_on_the_results": {"notes": ["By Löwdin's projections, O1's p orbital along the axis of Vzz holds 1.37 electrons, and the two across it 1.78 each on average; O2's p orbital along the axis of Vzz holds 1.37 electrons, and the two across it 1.79 each on average. These counts move charge from anions to cations, so they compare only between sites with like neighbours, and to about 0.03 electron. In our tests such counts followed large changes of a gradient, but not always those of about 10%."]}, "run_times": {"this_property": ["r²SCAN single point with electric field gradients (12 atoms, 196 k-points): 11 s on 4 vCPUs (AMD EPYC).", "r²SCAN single point (12 atoms, 196 k-points): 16 s on 4 vCPUs (AMD EPYC).", "Together these used 1.8 vCPU-minutes."]}}